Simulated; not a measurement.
{"property": "how strain changes a hop's barrier", "host": "α-quartz", "formula": "SiO2", "defect": "an interstitial Cu", "symbol": "Cu_i", "method": "Plane-wave PAW DFT, in a supercell of 144 sites with one k-point away from Γ, Gaussian smearing of 0.01 eV and no symmetry, at 0 K and without vibrations, dispersion or spin–orbit coupling. The starts are the lowest form and the highest saddle of the lowest path for long-range travel that a search with elastic bands had found in r²SCAN, without strain and with an older build. r²SCAN relaxed the atoms to 0.005 eV/Å without strain, and to 0.01 at each strain of the series. The saddle, to twice those forces, came from a minimum-mode search that tested its curvature and order once but not its ends, and was mostly followed by relaxations across that mode and our own Newton steps along it. HSE06 and PBEsol each moved the atoms again, without strain. Each method has its own lattice and elastic constants, and its cutoff's middle is 570 eV in r²SCAN, 510 eV in HSE06 and 510 eV in PBEsol. Each relaxed cell was searched for lower electronic states. A strained one starts from the unstrained structure and magnetic order, so another form may come lower under strain. Dipoles come from the stress less the perfect supercell's, averaged over the defect's own symmetry. Charged formation energies have Kumagai and Oba's correction, with r²SCAN's static permittivity and its slope in the strain. Their dipoles take the band edge's own slope, in place of the program's estimated offset. A barrier is a plain difference of energies.", "known_error": "This kind missed its check against measurements. The main methods missed five measured migration volumes, all small, by 93% of their mean size on average. Only one was in a host with a gap, germanium, where r²SCAN has the right sign but over twice the size. No saddle's anisotropy was checked. A migration volume can depend on the supercell's size, mostly in oxides and Ge. In r²SCAN a larger supercell changed 13 of 77 migration volumes by over 10% and 0.5 Å³, with a median of 19% among those. Ten of them were among the 32 in oxides, and two among the five in Ge.", "definitions": "Strain and stress are positive in tension. The conventional cell's a lies along x and its b in the plane of x and y, and tensors are listed as xx, yy, zz, yz, xz and xy. The elastic dipole is minus the formation energy's slope in the strain, with the atoms' chemical potentials fixed. The relaxation volume is that energy's slope in the pressure, where 1 Å³ is 6.24 meV/GPa. It's the crystal's change of volume at a fixed number of sites. An atom's listed neighbours are only its nearest, and may leave out bonds that are over about a tenth longer. A charged defect's values depend on where its electrons go, and have the Fermi level tied to the valence band's top unless they name the conduction band. Where a strain splits either edge, dipoles and slopes take its mean. The barrier is the saddle's energy over the lowest form's, which needn't lie beside it, and leaves out the defect's formation. The migration dipole is the saddle's less the mean over the lowest form's orientations, and a positive migration volume means that pressure raises the barrier. Under biaxial strain the crystal is a film on the named plane with a free face, and under uniaxial stress a bar along the named direction with free sides, both by linear elasticity. Planes or directions that are alike in r²SCAN are listed apart where another method tells them apart. They may be alike only by chance. Otherwise that method's state has less symmetry, or a slight distortion was averaged away in r²SCAN, and then which of them is singled out is arbitrary. Slopes are for the printed orientation under each equivalent plane or direction. The series takes at each sign the one that lowers the energy most, as if the defect could turn, and does so for the form and the saddle separately, so it gives the easiest copy of this hop, which needn't be enough for long-range travel. The barrier's slopes hold only while a strain splits the lowest form's orientations by less than kT.", "notes": ["In this host relaxation volumes, and the slopes that follow from them, can depend on the supercell's size. In r²SCAN a larger supercell changed 5 of 14 tested states' relaxation volumes in this host by 12 to 26%.", "This charge needn't be the stable one at a given Fermi level.", "In HSE06 the saddle's structure lies level with the lowest form or below it, so there the hop's values are only differences between these two structures.", "Without strain, one such path runs only along one line, or any equivalent one, and the search found none as low that spreads further."], "host_crystal": {"space_group": "P3_221", "a_b_c_Å": {"r²SCAN": [4.919, 4.919, 5.416], "HSE06": [4.982, 4.982, 5.467], "PBEsol": [4.949, 4.949, 5.441]}, "volume_per_atom_Å3": {"r²SCAN": 12.61, "HSE06": 13.06, "PBEsol": 12.82}, "bulk_modulus_GPa": {"r²SCAN": 38, "HSE06": 32, "PBEsol": 31}, "elastic_constants_in_r²SCAN_GPa": {"C11": 86, "C12": 9, "C13": 12, "C14": 18, "C24": -18, "C33": 106, "C44": 59, "C56": 18, "C66": 39}, "band_gap_eV": {"r²SCAN": 6.61, "HSE06": 7.7, "PBEsol": 5.73}, "gap_under_pressure_meV_per_GPa": {"r²SCAN": 93.1, "HSE06": 105.0, "PBEsol": 78.1}}, "lowest_form": {"charge": 1, "net_spin_μB": 0, "structure_in_r²SCAN": {"point_group_within_0.1_Å": "1", "in_words": "One Cu lies between the sites, with 2 O at 1.90 Å.", "nearest_atoms_Å": ["Cu 0.00 0.00 0.00", "O -0.08 -1.89 -0.15", "O -0.05 1.88 0.28"]}, "Bader_charges_and_volumes_in_r²SCAN": "Cu +0.73 e and 13.8 Å³; the perfect host's O -1.68 e and 17.6 Å³; the perfect host's Si +3.37 e and 2.7 Å³", "elastic_dipole_eV": {"r²SCAN": [0.7, 3.5, 1.2, -0.6, -0.1, 0.0], "HSE06": [0.7, 3.7, 0.8, -0.4, -0.1, 0.2], "PBEsol": [0.4, 2.6, 0.9, -0.5, 0.0, 0.0]}, "relaxation_volume_Å3": {"r²SCAN": 7.9, "HSE06": 9.0, "PBEsol": 6.9}, "relaxation_volume_with_the_Fermi_level_at_the_conduction_band_Å3": {"r²SCAN": 22.8, "HSE06": 25.9, "PBEsol": 19.4}}, "saddle": {"charge": 1, "net_spin_μB": 0, "structure_in_r²SCAN": {"point_group_within_0.1_Å": "2", "in_words": "One Cu lies between the sites, with 4 O at 2.07 to 2.12 Å and 1 Si at 2.67 Å.", "nearest_atoms_Å": ["Cu 0.00 0.00 0.00", "O 0.11 -1.96 0.66", "O -1.81 -0.84 -0.60", "O 1.38 1.12 -1.09", "O 0.24 1.78 1.12", "Si -1.36 -2.29 0.02"]}, "Bader_charges_and_volumes_in_r²SCAN": "Cu +0.74 e and 13.8 Å³", "elastic_dipole_eV": {"r²SCAN": [1.6, 3.2, 1.3, 0.2, -0.3, 1.4], "HSE06": [1.5, 3.1, 0.9, 0.1, -0.1, 1.3], "PBEsol": [1.3, 2.1, 0.9, 0.0, -0.3, 1.2]}, "relaxation_volume_Å3": {"r²SCAN": 8.9, "HSE06": 9.6, "PBEsol": 7.7}, "relaxation_volume_with_the_Fermi_level_at_the_conduction_band_Å3": {"r²SCAN": 23.8, "HSE06": 26.4, "PBEsol": 20.2}}, "hop": {"largest_moves_between_its_ends": "Cu by (-0.5, 0.3, -1.8) Å", "barrier_eV": {"r²SCAN": 0.05, "HSE06": 0.0, "PBEsol": 0.07}, "migration_dipole_eV": {"r²SCAN": [-0.5, 1.1, 0.1, 0.2, -0.3, 1.4], "HSE06": [-0.6, 0.9, 0.1, 0.1, -0.1, 1.3], "PBEsol": [-0.2, 0.7, 0.0, 0.0, -0.3, 1.2]}, "migration_volume_Å3": {"r²SCAN": 1.0, "HSE06": 0.6, "PBEsol": 0.9}, "slopes_of_the_barrier": {"meV_per_%_of_biaxial_strain": {"(0 0 1)": {"r²SCAN": -6, "HSE06": -3, "PBEsol": -4}}, "meV_per_%_of_strain_under_uniaxial_stress": {"[1 0 0]": {"r²SCAN": 8, "HSE06": 7, "PBEsol": 3}, "[1 1 0]": {"r²SCAN": -22, "HSE06": -18, "PBEsol": -17}, "[0 1 0]": {"r²SCAN": 8, "HSE06": 7, "PBEsol": 9}}}, "classical_rates_with_an_assumed_prefactor_of_1e13_per_s": {"at_400_°C": "A method's barrier is under 3 kT, so such a rate doesn't apply."}}, "series_in_r²SCAN": {"hydrostatic_pressure": {"volume_change_%": [-1.5, 0.0, 1.5], "pressure_GPa": [0.59, 0.0, -0.55], "lowest_form": {"mean_distance_from_Cu_to_its_2_nearest_O_Å": [1.9, 1.901, 1.901]}, "saddle": {"mean_distance_from_Cu_to_its_4_nearest_O_Å": [2.084, 2.087, 2.09]}, "barrier_eV": [0.056, 0.052, 0.049]}, "biaxial_strain_on_(0 0 1)": {"strain_%": [-2.0, -1.0, 0.0, 1.0, 2.0], "stress_GPa": [-2.01, -0.96, 0.0, 0.89, 1.7], "volume_change_per_unit_strain": 1.77, "lowest_form": {"mean_distance_from_Cu_to_its_2_nearest_O_Å": [1.894, 1.898, 1.901, 1.904, 1.907]}, "saddle": {"mean_distance_from_Cu_to_its_4_nearest_O_Å": [2.076, 2.082, 2.087, 2.092, 2.097]}, "barrier_eV": [0.067, 0.059, 0.052, 0.047, 0.043]}, "uniaxial_stress_along_[1 0 0]_unless_another_is_named": {"strain_%": [-1.0, 0.0, 1.0], "stress_GPa": [-0.77, 0.0, 0.77], "volume_change_per_unit_strain": 0.74, "lowest_form": {"direction": ["[1 0 0]", null, "[1 1 0]"], "mean_distance_from_Cu_to_its_2_nearest_O_Å": [1.904, 1.901, 1.905]}, "saddle": {"direction": ["[1 0 0]", null, "[1 1 0]"], "mean_distance_from_Cu_to_its_4_nearest_O_Å": [2.086, 2.087, 2.091]}, "barrier_eV": [0.06, 0.052, 0.039]}}, "run_times": ["r²SCAN relaxation and search for lower states of the perfect supercell, in the DFT code (144 atoms): 97 s on 8 vCPUs (AMD EPYC).", "r²SCAN relaxation and search for lower states, in the DFT code (145 atoms): 120 s on 8 vCPUs (AMD EPYC).", "r²SCAN relaxations and searches for lower states under strain of the perfect supercell, in the DFT code, 4 runs (144 atoms): 152 to 279 s each on 8 vCPUs (AMD EPYC).", "r²SCAN relaxations and searches for lower states under strain, in the DFT code (145 atoms): 946 s on 8 vCPUs (AMD EPYC).", "r²SCAN saddle search and search for lower states, in the DFT code (145 atoms): 454 s on 8 vCPUs (AMD EPYC).", "r²SCAN saddle searches and searches for lower states under strain, in the DFT code (145 atoms): 726 s on 8 vCPUs (AMD EPYC).", "HSE06 relaxation and search for lower states of the perfect supercell, in the DFT code (144 atoms): 24 s on one H200.", "HSE06 relaxation and search for lower states, in the DFT code (145 atoms): 28 s on one H100.", "HSE06 saddle search and search for lower states, in the DFT code (145 atoms): 24 s on one H100.", "PBEsol relaxation and search for lower states of the perfect supercell, in the DFT code (144 atoms): 44 s on 8 vCPUs (AMD EPYC).", "PBEsol relaxation and search for lower states, in the DFT code (145 atoms): 69 s on 8 vCPUs (AMD EPYC).", "PBEsol saddle search and search for lower states, in the DFT code (145 atoms): 114 s on 8 vCPUs (AMD EPYC)."]}